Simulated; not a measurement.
{"formula": "Y12Fe5C15", "space_group": "P-62m", "property": "electric field gradients and quadrupole couplings", "method": {"name": "r²SCAN", "program": "dft", "known_error": "In our tests on 74 crystals, none a known magnet or with a U, 83 quadrupole couplings lay typically 10% from the measured ones, but small ones can be far off, and in four salts with nearly degenerate d orbitals Fe's Mössbauer splittings were mostly 1.6 to 3 times too large."}, "notes": ["The gradients are for atoms at rest. Vzz is the tensor's principal value of largest size. A site's number counts its element's sites in the structure's order.", "The remaining notes are on the crystal's structure and ground state.", "r²SCAN can give a metal moments that are too large, or that the real one lacks, and can choose the wrong order."], "caution": "The crystal's structure or ground state is in some doubt; see the notes after the results.", "structure": {"cell": {"a": 10.453, "c": 5.063}, "sites": [["Y", "3f", 0.2098, 0, 0], ["Y", "3f", 0.5678, 0, 0], ["Y", "6k", 0.1851, 0.4546, 0.5], ["Fe", "2c", "1/3", "2/3", 0], ["Fe", "3g", 0.8448, 0, 0.5], ["C", "3g", 0.1993, 0, 0.5], ["C", "3g", 0.5474, 0, 0.5], ["C", "3g", 0.6755, 0, 0.5], ["C", "6j", 0.1938, 0.4757, 0]], "relaxed_in": "r²SCAN", "starting_structure": "a calculated one from the Alexandria database"}, "values": {"sites": {"Y1": {"Vzz_1e21_V_per_m2": -10.3, "asymmetry": 0.3}, "Y2": {"Vzz_1e21_V_per_m2": 3.91, "asymmetry": 0.25}, "Y3": {"Vzz_1e21_V_per_m2": 6.58, "asymmetry": 0.62}, "Fe1": {"Vzz_1e21_V_per_m2": 1.61, "asymmetry": 0.45}, "Fe2": {"Vzz_1e21_V_per_m2": 7.45, "asymmetry": 0.73}, "C1": {"Vzz_1e21_V_per_m2": 1.07, "asymmetry": 0.33, "Vzz_axis": "along c"}, "C2": {"Vzz_1e21_V_per_m2": -2.54, "asymmetry": 0.64, "Vzz_axis": "at right angles to c (towards a neighbouring C)"}, "C3": {"Vzz_1e21_V_per_m2": -4.11, "asymmetry": 0.31, "Vzz_axis": "at right angles to c (towards a neighbouring C)"}, "C4": {"Vzz_1e21_V_per_m2": -1.42, "asymmetry": 0.09, "Vzz_axis": "at right angles to c (towards a neighbouring Fe)"}}}, "ground_state": {"method": "r²SCAN", "program": "dft", "energy_above_hull_meV_per_atom": 0, "magnetic_order": "antiferromagnetic"}, "notes_on_the_results": {"notes": ["By Löwdin's projections, C2's p orbital along the axis of Vzz holds 1.17 electrons, and the two across it 1.09 each on average; C3's p orbital along the axis of Vzz holds 1.18 electrons, and the two across it 1.03 each on average; C4's p orbital along the axis of Vzz holds 1.15 electrons, and the two across it 1.13 each on average. These counts move charge from anions to cations, so they compare only between sites with like neighbours, and to about 0.03 electron. In our tests an imbalance of under 0.2 electron followed the gradient poorly.", "At Y1, Y2, Y3, Fe1 and Fe2, a coarser mesh of k-points may change the gradient by up to a quarter, or by 0.04 × 10²¹ V/m² where it is small.", "The gradients are those of the magnetic state, whose order, uneven filling of the orbitals or slight distortion can give a site a gradient or an asymmetry that the structure's symmetry forbids. Where it makes a site's atoms differ, the largest is given. Vzz runs from +0.53 to +1.07 at C1, from −2.54 to −2.43 at C2, from −1.42 to −1.24 at C4, from −10.3 to −9.5 at Y1, from +3.47 to +3.91 at Y2, from +5.17 to +6.58 at Y3, from +1.29 to +1.61 at Fe1 and from +6.74 to +7.45 at Fe2.", "The remaining notes are on the crystal's structure and ground state.", "A non-collinear magnetic order, of which none was calculated, is likely to be lower.", "In its magnetic order, a distortion shifts atoms by up to 0.03 Å, which is averaged out in the structure that is given."]}, "run_times": {"this_property": ["r²SCAN single point with electric field gradients, 2 runs (64 atoms, spin-polarised): 8.4 min (60 k-points) and 21 min (120 k-points) on 16 vCPUs.", "r²SCAN single point (64 atoms, 180 k-points, spin-polarised): 66 min on 16 vCPUs (AMD EPYC).", "Together these used 26 vCPU-hours."]}}